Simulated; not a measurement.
{"material": "amorphous Si₂₀Te₈₀", "nominal_atomic_percent": {"Si": 20.0, "Te": 80.0}, "how_its_cells_were_made": "A learned potential (a NEP) cooled 6 melts of about 100 atoms (starting temperature 1200 K) at 0.7 K/ps, under 0.3 GPa, and another, PET-MAD, annealed them. VASP, in r²SCAN+rVV10 without spin, then relaxed each glass's atoms and volume at 0 K. The melts were cooled under a load, which was chosen to bring six trial glasses near their measured densities. So fast a quench leaves more disorder than a real glass has, and the composition may really crystallise or unmix.", "cell": "Number 4 of 6. One cell's values scatter about the glass's.", "atoms_in_the_cell": {"Si": 20, "Te": 80}, "structure": {"method": "A learned potential's quench, last relaxed in r²SCAN+rVV10 by our DFT code.", "cubic_cell_side_angstrom": 15.375, "positions_angstrom": {"Si": [[10.43, 8.7, 5.97], [7.4, 9.75, 11.26], [0.22, 4.87, 9.29], [0.17, 2.52, 9.61], [13.83, 10.75, 14.33], [5.88, 14.6, 2.53], [9.15, 1.39, 11.27], [8.46, 15.04, 4.65], [2.58, 10.55, 9.55], [14.53, 2.03, 0.68], [1.02, 10.27, 6.16], [5.18, 5.15, 4.64], [14.36, 13.5, 7.85], [12.56, 5.9, 7.46], [4.93, 3.32, 7.79], [15.06, 4.26, 0.07], [13.07, 7.18, 14.36], [2.31, 4.01, 12.46], [8.08, 4.02, 13.69], [5.31, 7.49, 2.57]], "Te": [[8.14, 4.85, 11.31], [3.53, 10.52, 2.94], [3.3, 6.63, 3.81], [7.01, 11.96, 10.06], [14.35, 14.98, 3.61], [12.02, 10.58, 0.77], [8.56, 1.55, 13.73], [6.28, 1.57, 1.82], [3.53, 10.39, 5.76], [4.19, 11.57, 12.77], [15.14, 8.61, 14.24], [12.47, 1.2, 14.73], [12.16, 12.27, 8.29], [10.12, 5.23, 7.27], [6.41, 6.22, 6.59], [1.73, 6.0, 10.97], [12.73, 8.35, 6.93], [14.37, 14.52, 13.48], [3.86, 1.58, 9.25], [10.41, 10.53, 4.23], [1.73, 0.09, 4.11], [13.62, 2.18, 3.06], [14.76, 5.77, 2.1], [9.69, 5.22, 15.24], [4.72, 3.31, 12.06], [6.51, 9.32, 3.91], [13.57, 4.87, 13.55], [4.33, 2.89, 5.33], [3.57, 14.27, 12.36], [10.86, 14.92, 5.39], [7.3, 0.75, 9.65], [0.87, 5.53, 6.94], [8.21, 13.47, 2.67], [12.91, 9.02, 11.01], [5.73, 4.44, 14.48], [6.73, 5.37, 2.59], [1.14, 0.6, 0.14], [2.12, 4.75, 14.9], [8.07, 10.29, 13.65], [0.16, 12.64, 5.78], [10.65, 2.36, 6.08], [11.0, 3.18, 1.17], [7.96, 13.53, 12.13], [11.21, 7.73, 12.75], [2.8, 12.95, 8.83], [8.34, 2.06, 3.89], [13.89, 4.29, 6.08], [0.36, 13.49, 9.96], [4.72, 9.33, 8.95], [7.0, 14.08, 6.46], [10.64, 12.67, 14.9], [10.47, 3.46, 10.62], [0.07, 12.55, 15.07], [12.85, 11.54, 12.11], [6.94, 7.76, 14.3], [10.52, 14.57, 11.36], [15.24, 8.92, 4.35], [13.83, 0.5, 6.95], [1.47, 1.37, 7.78], [5.35, 8.27, 11.55], [12.46, 7.19, 1.46], [13.27, 5.74, 9.87], [7.42, 2.94, 7.95], [9.69, 6.57, 4.84], [8.88, 9.15, 2.4], [4.33, 13.43, 0.95], [5.3, 15.15, 14.32], [13.26, 1.43, 9.55], [4.77, 14.09, 4.74], [1.86, 10.44, 11.96], [10.42, 14.42, 8.25], [8.91, 9.97, 7.5], [0.6, 9.38, 8.47], [4.34, 5.7, 8.37], [4.64, 8.47, 0.32], [10.52, 14.89, 1.08], [2.2, 2.11, 2.29], [0.76, 10.87, 2.64], [0.78, 2.05, 12.01], [8.8, 8.26, 9.72]]}}, "density": {"method": "The volume that VASP's r²SCAN+rVV10 gave after the learned potential's quench.", "known_error": "It was about 4% under the measured density in 32 chalcogenide glasses and films.", "g_per_cm3": 4.92}, "thermal_conductivity": {"method": "Calculated by the harmonic theory of Allen and Feldman, in r²SCAN+rVV10 without spin, by our plane-wave PAW DFT code. That relaxed the cell's atoms again at its volume, to 0.003 eV/Å, and found its force constants by perturbation theory, at 300 eV and Γ. They were interpolated to 4×4×4 wavevectors, with the long-ranged forces of the Born charges. A mode's diffusivity sums its couplings to the others by the heat flux, and we gave that sum's delta function a Gaussian's standard deviation of 0.29 meV, which is four spacings of the lower half of the modes. The modes have Bose–Einstein statistics, and the structure is frozen at every temperature. Anharmonicity, the long free paths of sound waves, any electrons' heat and a film's interfaces are left out.", "known_error": "It usually reads low, and it failed its check on changes. For about 35 chalcogenide glasses and films at room temperature, it gave a median of about 0.75 of the measured value, and 0.6 to 1.15 for eight in ten. Most bulk selenides read about 0.7, as did Ge₂Sb₂Te₅, the best-measured film, while one laboratory's films and two Te-rich glasses mostly read high. It followed the changes among bulk Ge–Ga–Se glasses, but among like tellurides it did worse than assuming none. Other temperatures are unchecked, and many such glasses soften or crystallise below 600 K.", "cautions": ["Some of these results are doubtful; see the notes after them."], "at_300_k_w_per_m_k": 0.105, "along_x_y_and_z_at_300_k_w_per_m_k": [0.106, 0.0914, 0.117], "by_temperature_w_per_m_k": {"100 K": 0.0988, "150 K": 0.102, "200 K": 0.104, "250 K": 0.104, "300 K": 0.105, "400 K": 0.105, "500 K": 0.106, "600 K": 0.106}, "notes_on_the_results": {"cautions": ["In this cell, some interpolated modes away from Γ are imaginary, and are left out."]}}, "dielectric_response": {"method": "Perturbation theory in r²SCAN+rVV10 by our DFT code, on one shifted k-point, with the ions' part from the harmonic modes at Γ. One soft mode can dominate that part in a cell.", "known_error": "These weren't checked against measurements, and defect levels in a quenched cell's gap can inflate them. In 99 chalcogenide cells the electronic constant was a median 6% above that of a method in VASP, and the static one 9%. In this cell, the program warned that the k-points may be too few for this response.", "electronic_dielectric_constant": 11.7, "static_dielectric_constant": 20.4, "mean_born_charges_e": {"Si": 1.98, "Te": -0.49}}, "run_times": ["r²SCAN+rVV10 relaxation, perturbation theory with a field and Allen–Feldman sums in our DFT code (100 atoms): 2,717 s on 16 vCPUs (AMD EPYC)."]}